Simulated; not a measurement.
{"formula": "NaVO2F2", "space_group": "P2_1", "property": "orbital make-up of the electronic states", "method": {"name": "r²SCAN, with Löwdin's projections of the states", "program": "our DFT code", "known_error": "In our tests on 61 crystals, our DFT code and VASP agreed within 0.05 eV on a centre and 1 point on a share nine times in ten, but another choice of orbitals often changes a share by 10 to 60% of itself, and typically moves a centre by 0.1 eV, or by 0.3 for an early metal's d and 0.7 for a metal's p."}, "notes": ["Our DFT code projects the states on free atoms' orbitals, made orthogonal by Löwdin's method, and our own script averages over energy, so counts and shares are approximate.", "A shell's centre is the mean energy of the middle 80% of its filled states, over all its element's atoms, and its marks are the means around their 10% and 90% points. Its count includes its share of the bonds, so a formally empty shell has one too.", "What a shell has below the lowest energy that is counted, as in the 2s bands of N, O and F, is left out, so its count can be short.", "Energies are from the valence-band top, and states are counted down to −12 eV. A shell may have gaps between its marks, so its centre is a mean and needn't be a level. Weight in a distant band can pull a mark far out, and the centre too.", "The shares of the highest filled and the lowest empty state are means over any states that are degenerate with them. Those within 0.3 eV can differ, since a flatter band nearby can outweigh that state.", "The rest of the states lies in shells that aren't named, such as most elements' outer s, or in no orbital, as between the atoms. Most metals' empty p shells aren't projected on, so their neighbours' counts and shares take in part of that weight.", "The remaining notes are on the crystal's structure and ground state.", "In a chromate or an alkali metal's vanadate, the gap in r²SCAN can be too wide, as four were by 15 to 23% in our tests."], "structure": {"cell": {"a": 6.38, "b": 3.532, "c": 7.151, "beta": 109.55}, "sites": [["Na", "2a", 0.1294, 0, 0.2143], ["V", "2a", 0.3638, 0.0394, 0.7854], ["O", "2a", 0.2162, 0.0427, 0.5582], ["O", "2a", 0.4065, 0.5116, 0.8598], ["F", "2a", 0.1237, 0.9988, 0.8873], ["F", "2a", 0.3587, 0.4985, 0.2423]], "relaxed_in": "r²SCAN", "starting_structure": "a measured one from the Crystallography Open Database"}, "values": {"filled_shells": {"V 3d": {"electrons_per_atom": 2.8, "centre_eV": -3.27, "lower_mark_eV": -4.4, "upper_mark_eV": -1.2}, "O 2p": {"electrons_per_atom": 4.7, "centre_eV": -1.94, "lower_mark_eV": -4.1, "upper_mark_eV": -0.5}, "F 2p": {"electrons_per_atom": 5.6, "centre_eV": -2.94, "lower_mark_eV": -4.3, "upper_mark_eV": -1.3}}, "shares_within_0.3_eV_of_the_valence_band_top_percent": {"O 2p": 95, "F 2p": 2, "V 3d": 1, "the rest": 2}, "shares_within_0.3_eV_of_the_conduction_band_bottom_percent": {"V 3d": 82, "F 2p": 10, "O 2p": 6, "the rest": 1}, "shares_of_the_highest_filled_state_percent": {"O 2p": 96, "F 2p": 2, "V 3d": 1, "the rest": 1}, "shares_of_the_lowest_empty_state_percent": {"V 3d": 84, "F 2p": 11, "O 2p": 5, "the rest": 1}}, "ground_state": {"method": "r²SCAN", "program": "our DFT code", "energy_above_hull_meV_per_atom": 0, "magnetic_order": "none"}, "run_times": {"this_property": ["Our DFT code, r²SCAN single point with density of states (12 atoms, 112 k-points, 1,296-point k-mesh for the density of states): 33 s on 16 vCPUs (AMD EPYC)."]}}